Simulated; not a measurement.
{"step": "Ru(tmm)(CO)3* + O* → Ru(CO)3* + CH2C(CH2)CH2O*", "abbreviations": {"tmm": "trimethylenemethane, C4H6"}, "face": "Ru(10-15)", "about": "Part of a network of reactions for the thermal atomic layer deposition of Ru on itself. The slab was cut from the crystal at rev-vdW-DF2's lattice (a = 2.711, c = 4.276 Å), and is 7.2 Å thick, with its lowest 50% of atoms held. It has narrow (0001) terraces, between steps of both close-packed sorts. In rev-vdW-DF2's tests of this slab with Cl, CO and an adatom, a finer k-mesh than the energies' moved an energy of adsorption by up to 0.01 eV (0.6%), a wider cell (where the site was the same) by 0.01 eV (0.6%), and more held layers by 0.13 eV (7.0%), where the percentages are of those energies' mean size.", "method": "Plane-wave PAW DFT in our DFT code. rev-vdW-DF2 made the structures and vibrations, from starts that learned potentials proposed, and r²SCAN+rVV10, optB88-vdW and RPBE are single points on those structures. optB88-vdW is close kin to rev-vdW-DF2, so their agreement shows little, and RPBE has no dispersion, so it binds large fragments too weakly. A star marks what is adsorbed. Each fragment is alone in its cell on a clean face, where a film that grows is crowded and rough. Energies are electronic, with no zero-point energy unless they say so. The slab is Ru100, with its lowest 50 atoms held, in a cell of 1.69 nm² by 25 Å, with a dipole correction. Its k-mesh is 2×2 shifted for structures and 2×2 shifted for energies, which are extrapolated from a Gaussian smearing of 0.2 eV. Each energy had a search for lower electronic states. rev-vdW-DF2's also tested for a magnet, and the other methods have spin only where it found one. Wavenumbers are with the slab held still, so by the reduced mass the stretch of a bond to one of its atoms is too low, by up to about half where that atom is much the lighter. Reactants and products are each at their lowest found, and apart, from runs that aren't among those timed here. For a metal complex that any cycle doses, a whole silane, H2, O2, O3 and N2O, that is only among the forms in which it lands from the gas. Atoms count as bonded within 1.22 times the sum of their covalent radii plus 0.1 Å, and hollows of different stacking aren't told apart.", "search": "The learned potential PET-MAD began 64 scans, and refined the lowest. Another learned potential climbed from 32 copies of the lowest tops. DFT tried 2 of the lowest paths, and a lower one may exist. Moves between sites and conformers are taken to be faster than the step. One calculator jumped between all these structures, which is the likely cause of any warning on its trajectory's energy.", "known_errors": ["Against 15 barriers of small molecules on Ru, Rh, Ir and NiAl, derived from measurements (three are those of functionals that match molecular beams, one of them RPBE), the mean absolute error was 0.41 eV (46% of the mean size) in rev-vdW-DF2, 0.50 (55%) in r²SCAN+rVV10, 0.35 (39%) in optB88-vdW and 0.16 (18%) in RPBE. On average rev-vdW-DF2 put the 7 from the gas 0.56 eV (77%) too low, the 5 splittings on the surface 0.29 eV (31%) too low and the 3 recombinations 0.28 eV (22%) too high. In rev-vdW-DF2, 29 differences between them of over 0.2 eV (0.87 on average) were 58% off, and 86% had the right sign. So rev-vdW-DF2 missed our pass mark (0.2 eV and 25%, with differences under 50% off and 85% right in sign). RPBE met it. Trends between faces are barely tested. No measured case had a halogen, a precursor or a large ligand, or was on Mo or a silicide.", "In all 26 whole reactions that were checked against tabulated enthalpies (of metal halides, carbonyls and RuO₄), all four methods put the way from the gaseous precursor to the film too far uphill, by a mean 1.6 to 1.9 eV a molecule (47% to 57% of the mean size). Their spread doesn't show this error, and how it's shared among the steps is unknown.", "A random 162 steps were searched again on PET-MAD alone, about three times as hard and from another seed. In rev-vdW-DF2 its top was over 0.1 eV lower (about 14% of a typical barrier) in 24, and that much higher in 11. Only 10 of the lower ones were converged saddles that lead to the products, and those were at most 0.5 eV lower.", "As a test of the program alone, VASP made r²SCAN+rVV10 single points on the same structures for 1099 steps of smaller fragments without spin. Its barriers differed from our DFT code's by a mean 0.004 eV (0.6% of their mean size), and by at most 0.03."], "outcome": "The top is a saddle that was converged on DFT's forces, with a negative curvature along its mode. DFT relaxations from its two sides gave the structures before and after it. Those could stop at 0.05 eV/Å, so either may be a shelf and no true minimum. It's the highest point of a path of several stages, not all of which DFT followed.", "top_above_the_reactants_eV": {"rev-vdW-DF2": 2.89, "r²SCAN+rVV10": 3.04, "optB88-vdW": 2.9, "RPBE": 3.2, "range": "0.31 eV, 10% of their mean size (0.15 eV without RPBE)"}, "reaction_energy_eV": {"rev-vdW-DF2": 0.36, "r²SCAN+rVV10": 0.38, "optB88-vdW": 0.33, "RPBE": 0.07, "range": "0.31 eV, 109% of their mean size (0.05 eV without RPBE)", "signs": "agree"}, "rates": {"about": "By transition-state theory, at kT/h over the highest in free energy of the top and the two sides, with no tunnelling, diffusion or count of equivalent paths. Where two fragments meet, a constant is per site, and is to be multiplied by both coverages. The adsorbate's atoms vibrate harmonically on a rigid slab, with imaginary modes and those under 50 cm⁻¹ raised to that, which understates the entropy of what is loosely bound.", "°C": [200, 300, 400], "forward": {"rev-vdW-DF2_zero_point_change_to_the_top_eV": -0.04, "rev-vdW-DF2_prefactor_over_the_top_at_300_°C_per_s": "3.8e+12", "log10_rate_constant_per_s": {"rev-vdW-DF2": [-17.8, -12.4, -8.7], "r²SCAN+rVV10": [-19.4, -13.8, -9.8], "optB88-vdW": [-17.9, -12.5, -8.8], "RPBE": [-21.1, -15.2, -11.0], "range": [3.3, 2.8, 2.3], "range_without_RPBE": [1.6, 1.4, 1.1]}}, "backward": {"rev-vdW-DF2_zero_point_change_to_the_top_eV": -0.08, "rev-vdW-DF2_prefactor_over_the_top_at_300_°C_per_s": "6.7e+11", "log10_rate_constant_per_s": {"rev-vdW-DF2": [-14.2, -9.6, -6.4], "r²SCAN+rVV10": [-15.7, -10.8, -7.4], "optB88-vdW": [-14.7, -10.0, -6.7], "RPBE": [-20.7, -15.0, -11.0], "range": [6.5, 5.4, 4.6], "range_without_RPBE": [1.5, 1.2, 1.0]}}}, "in_rev-vdW-DF2": {"apart": {"Ru(tmm)(CO)3*": "Ru to 5 Ru; C to 1 Ru (×4); C to 2 Ru; O to 1 Ru", "O*": "O to 2 Ru", "Ru(CO)3*": "Ru to 5 Ru; C to 1 Ru (×2); O to 1 Ru", "CH2C(CH2)CH2O*": "C to 2 Ru; C to 1 Ru (×2); O to 1 Ru"}, "along_the_path": {"before": {"eV_against_the_top_on_the_structures_mesh": -0.19, "parting_Ru1–C6_Å": 2.25, "forming_C2–O18_Å": 2.78, "bonded": "Ru to 3 Ru; C to 2 Ru (×2); C to 3 Ru; O to 1 Ru; O to 2 Ru; O to 3 Ru"}, "top": {"eV_against_the_top_on_the_structures_mesh": 0.0, "parting_Ru1–C6_Å": 2.25, "forming_C2–O18_Å": 2.1, "bonded": "Ru to 3 Ru; C to 1 Ru (×2); C to 3 Ru; O to 1 Ru; C to 2 Ru; O to 2 Ru; O to 3 Ru"}, "after": {"eV_against_the_top_on_the_structures_mesh": -0.78, "parting_Ru1–C6_Å": 2.21, "forming_C2–O18_Å": 1.44, "bonded": "Ru to 3 Ru; C to 1 Ru; C to 2 Ru (×2); C to 3 Ru; O to 1 Ru; O to 2 Ru (×2)"}}, "at_the_top": {"bonds_to_the_slab_Å": {"Ru1–Ru(s)": [2.83, 2.89, 3.0], "C5–Ru(s)": [2.49], "C9–Ru(s)": [2.11], "C12–Ru(s)": [2.13, 2.16, 2.33], "O13–Ru(s)": [2.12], "C14–Ru(s)": [2.04, 2.24], "O15–Ru(s)": [2.11, 2.24], "O18–Ru(s)": [2.02, 2.08, 2.22]}, "own_bonds_Å": {"C2–C5": 1.4, "Ru1–C6": 2.25, "C5–C6": 1.48, "C5–C9": 1.47, "Ru1–C12": 2.09, "C12–O13": 1.27, "Ru1–C14": 1.92, "C14–O15": 1.32, "Ru1–C16": 1.85, "C16–O17": 1.16}, "bader_charge_e": -2.04, "bader_charges_e": {"Ru1": 0.68, "C2": 0.04, "C5": -0.04, "C6": -0.15, "C9": -0.22, "C12": 0.34, "O13": -1.05, "C14": 0.24, "O15": -1.05, "C16": 0.96, "O17": -1.1, "O18": -0.86}, "work_function_eV": {"clean": 4.87, "with_it": 4.82}, "d_band_centre_of_the_bonded_atoms_when_clean_eV": -1.45, "largest_move_of_a_slab_atom_Å": 0.15, "wavenumbers_cm-1": "251i 54 68 78 85 108 120 141 150 152 192 230 294 314 327 334 339 346 373 379 406 425 437 438 458 491 511 527 569 631 638 664 744 844 939 953 969 1003 1032 1077 1146 1257 1305 1331 1362 1407 1460 1975 2582 2967 3025 3027 3028 3125", "structure_Å": "Ru1 0.00 0.00 1.27; C2 -1.34 3.05 2.05; H3 -1.82 3.96 1.71; H4 -1.96 2.34 2.61; C5 0.05 2.95 2.11; C6 0.62 1.68 2.62; H7 0.16 1.41 3.58; H8 1.71 1.70 2.74; C9 0.87 4.13 1.78; H10 0.30 5.10 1.91; H11 1.83 4.23 2.30; C12 -1.60 -1.31 0.97; O13 -2.45 -1.78 1.79; C14 1.52 -0.85 0.46; O15 2.04 -2.04 0.68; C16 0.21 -0.96 2.84; O17 0.39 -1.62 3.77; O18 -1.78 1.83 0.40; Ru(s) 0.56 -0.28 -1.49; Ru(s) -2.12 -0.07 -0.69; Ru(s) 2.52 0.82 -0.12; Ru(s) 1.18 3.22 -0.10; Ru(s) -0.82 -2.49 -0.67; Ru(s) -3.42 -2.39 0.01; Ru(s) 1.79 -2.69 -1.45; Ru(s) 3.92 -1.52 -0.16; Ru(s) -0.81 2.11 -1.42; Ru(s) -3.40 2.26 -0.72"}}, "notes": ["Whatever has over nine atoms other than H is in a wider cell than the rest. Each energy is taken against its own cell's clean slab."], "run_times": ["a search for a fragment's poses with the learned potential PET-MAD (117 atoms): 899 s on 16 vCPUs (AMD EPYC).", "a search for a step's saddles with the learned potential PET-MAD (118 atoms): 5,295 s on 16 vCPUs (AMD EPYC).", "rev-vdW-DF2 search for a saddle and its ends in our DFT code, with the learned potential PET-MAD choosing the steps (118 atoms): 2,693 s on 16 vCPUs (AMD EPYC).", "rev-vdW-DF2 relaxation of a slab in our DFT code (100 atoms): 60 s on 16 vCPUs (AMD EPYC).", "rev-vdW-DF2 single point on a slab in our DFT code, with a search for lower electronic states, 3 runs (100 to 118 atoms): 44 to 732 s each on 16 vCPUs (AMD EPYC).", "r²SCAN+rVV10 single point on a slab in our DFT code, with a search for lower electronic states, 2 runs (100 to 118 atoms): 226 to 340 s each on 16 vCPUs (AMD EPYC).", "optB88-vdW single point on a slab in our DFT code, with a search for lower electronic states, 2 runs (100 to 118 atoms): 54 to 69 s each on 16 vCPUs (AMD EPYC).", "RPBE single point on a slab in our DFT code, with a search for lower electronic states, 2 runs (100 to 118 atoms): 59 to 137 s each on 16 vCPUs (AMD EPYC, Intel Xeon).", "searches for saddles and their ends with a learned potential, and not DFT (118 atoms): 41 s on one shared H100.", "rev-vdW-DF2 force constants of an adsorbate by finite differences in our DFT code, 3 runs (118 atoms): 1,352 to 3,587 s each on 16 vCPUs (AMD EPYC, Intel Xeon)."]}